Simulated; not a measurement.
{"formula": "LiMg2Tl", "space_group": "Fm-3m", "property": "vacancy", "of": {"defect": "Li vacancy", "charge": 0}, "method": {"name": "r²SCAN supercell, relaxed in a fixed cell", "program": "dft", "known_error": "In 25 pure metals the vacancy's energy was 0.3 eV from the measured one on average and up to 1.1 eV off; no alloy or metallic compound was checked, and of magnetic compounds only two oxides, whose O vacancies were 0.3 and 0.9 eV too high."}, "notes": ["It is in a supercell of 48 atoms that repeats every 9.8 Å.", "Its cell was run without spin, so no moment was looked for.", "In the compound the chemical potential of Li is at most its element's, and wherever it is lower, the vacancy costs less by as much.", "The values leave out spin–orbit coupling.", "The remaining notes are on the crystal's structure and ground state.", "A real form can lie above another if it is made at high pressure or temperature. DFT can also misrank two forms, as r²SCAN puts rutile above anatase, and hcp Co above bcc."], "caution": "Some of these results are doubtful; see the notes after them.", "structure": {"cell": {"a": 6.909}, "sites": [["Li", "4a", 0, 0, 0], ["Mg", "8c", 0.25, 0.25, 0.25], ["Tl", "4b", 0.5, 0.5, 0.5]], "relaxed_in": "r²SCAN", "starting_structure": "a measured one from the Crystallography Open Database"}, "values": {"formation_energy_with_its_atom_put_in_its_element_eV": 0.03, "the_same_with_no_atom_moved_eV": 0.13, "element_as": "bcc Li (space group Im-3m)", "change_of_net_moment_muB": null}, "ground_state": {"method": "r²SCAN", "program": "dft", "energy_above_hull_meV_per_atom": 13, "magnetic_order": "none"}, "notes_on_the_results": {"notes": ["Relaxing moves the nearest atoms: 8 Mg by 0.10 Å inwards; 6 Tl by 0.05 Å outwards.", "A learned potential (PET-OMat) gave DFT its first guess. It finds the crystal itself ready to distort, which may be its own error, so it didn't look for other minima, and one may be lower.", "The remaining notes are on the crystal's structure and ground state.", "Another structure of this formula, one from Alexandria in space group Cmcm, lies 7 meV per atom below the crystal."]}, "run_times": {"this_property": ["The learned potential PET-OMat, relaxations of a supercell with a vacancy (47 atoms, 1 defect position): 24 s on 16 vCPUs (AMD EPYC).", "r²SCAN relaxation in a fixed cell, 2 runs (18 k-points, 4 steps): 17 s (48 atoms) and 18 s (47 atoms) on 16 vCPUs (AMD EPYC).", "r²SCAN single point, 2 runs (4 atoms): 4 s (6×6×6 k-mesh) and 6 s (12×12×12 k-mesh) on 4 vCPUs (AMD EPYC).", "r²SCAN single point, 2 runs (47 atoms): 14 s (18 k-points) and 56 s (144 k-points) on 16 vCPUs (AMD EPYC).", "Together these used 35 vCPU-minutes.", "Its runs, timed or not, include those on the perfect crystal, but not any shared ones behind its element's energy."]}}